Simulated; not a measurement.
{"formula": "La3Pt8Bi", "space_group": "R3m", "property": "optical response and colour of a metal", "method": {"name": "r²SCAN", "program": "dft", "known_error": "In our tests on 21 metals, its reflectance near 633 nm missed the measured one by 4 percentage points in the median, but by 19 to 28 in copper, TiN and AuAl₂, and in an earlier test by 38 in VN."}, "notes": ["The spectrum is that of independent particles, without local fields or spin–orbit coupling. The free electrons' damping isn't calculated, but taken as 0.1 eV. The transitions between bands are smeared by 0.1 eV, and their lifetimes, which would smooth peaks and dips, are left out.", "A reflectance is a flat surface's at normal incidence, and the colour is that of its mirror reflection in daylight. They and ε are means over polarisations. The film is free-standing and has that mean ε, and the sunlight is AM1.5G. The sphere is far smaller than the wavelength, and a value for a range is a mean over photon energy.", "r²SCAN misplaces the f levels of La, so the transitions from or to them are unreliable.", "The lowest plasmon is taken as the first energy at which ε₁ rises through zero with an ε₂ under 2, or under 5 if that zero is sharp. The strongest peak of energy loss can lie far higher. Over 8 eV ε₁ often grazes zero, so the plasmon can be many eV wide, and another zero could have counted. Its energy hasn't been tested against measurement."], "values": {"unscreened_plasma_energy_of_free_electrons_eV": 2.05, "least_unscreened_plasma_energy_over_polarisations_eV": 1.99, "polarisation_of_plasmon_and_onset": "none, as they are those of the mean ε", "lowest_plasmon_eV": 11.81, "interband_onset_eV": null, "reflectance_percent": {"450 nm": 54, "550 nm": 53, "633 nm": 53, "650 nm": 52}, "permittivity_at_633_nm": {"ε1": 7.6, "ε2": 24}, "interband_ε2": {"0.5 eV": 79, "0.75 eV": 58, "1 eV": 29, "1.25 eV": 23, "1.5 eV": 24, "2 eV": 24, "3 eV": 18, "5 eV": 9.3}, "colour_CIELAB": {"L*": 78, "a*": 0, "b*": -1, "C*": 1}, "sunlight_absorbed_by_an_opaque_piece_percent": 44, "daylight_through_a_10_nm_film_percent": 19, "width_of_hyperbolic_range_eV": 0.0, "absorption_of_a_small_sphere_in_water_um2_per_um3": {"400 to 700 nm": 11, "700 to 1350 nm": 5.2}, "mean_interband_ε2_from_800_to_2500_nm": 39}, "structure": {"cell": {"a": 5.558, "c": 26.889}, "sites": [["La", "3a", 0, 0, 0], ["La", "3a", 0, 0, 0.1299], ["La", "3a", 0, 0, 0.5169], ["Pt", "3a", 0, 0, 0.318], ["Pt", "3a", 0, 0, 0.8189], ["Pt", "9b", 0.1638, 0.8362, 0.4046], ["Pt", "9b", 0.1688, 0.8312, 0.9001], ["Bi", "3a", 0, 0, 0.6466]], "relaxed_in": "r²SCAN", "starting_structure": "a calculated one from the Alexandria database"}, "ground_state": {"method": "r²SCAN", "program": "dft", "energy_above_hull_meV_per_atom": 49, "magnetic_order": "none"}, "notes_on_the_results": {"notes": ["The free electrons' plasma energy is 2.05 eV (2.1 across c and 2.0 along c). The mean ε₁ first rises through zero at 1.13 eV, but with an ε₂ of 25 that is too damped to count as a plasmon. The lowest zero that is sharp, or has little loss, is the plasmon at 11.81 eV.", "The mean ε₂ of the transitions between bands is already over 1 at 0.3 eV, the lowest energy that is looked at, so no onset is given. A clear window, in which it stays under 1 just above the plasmon, is looked for only where the plasmon lies under 5 eV.", "The absorption of a small sphere of it in water has no strong, clear peak between 0.5 and 5 eV, but rises to 56 μm² per μm³ by 5 eV. The sphere's plasmon needs ε₁ near −3.5 and a small ε₂.", "From 2.75 eV to 2.99 eV, ε₁ is negative for one polarisation and positive for another, and that is the widest of several such stretches. But to count as hyperbolic it has to be larger in size than ε₂ in both, and no such range is 0.05 eV wide. Within that stretch it comes nearest at 2.84 eV, where ε is −1.4 + 21i across c and 1.4 + 21i along c."]}, "run_times": {"this_property": ["r²SCAN single point with independent-particle optics (12 atoms, 256 k-points, 242 bands, k·p interpolation between the k-points): 6.9 min on 4 vCPUs (Intel Xeon)."]}}